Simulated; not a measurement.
{"formula": "La2CoNiC", "space_group": "P4/mmm", "property": "magnetic moments under pressure", "method": {"name": "r²SCAN, from cells of slightly less and more volume with the shape and atoms relaxed, at 0 K", "program": "dft", "known_error": "In our tests of r²SCAN on three strongly magnetic metals, the net moment's fall with pressure was within 12% of the measured one in two of them, but three times too small in YFe₂, and in 29 crystals whose d ln m/d ln V was 1 or more, another meta-GGA found no magnetic order in half, and typically differed by a factor of two in the rest."}, "notes": ["The remaining notes are on the crystal's structure and ground state.", "r²SCAN puts the magnetic metals Cr, Fe and Co too low in energy beside many of their compounds, so one that has been made can seem unstable, most of all where that element is among its competing phases.", "r²SCAN can give a metal moments that are too large, or that the real one lacks, and can choose the wrong order."], "structure": {"cell": {"a": 5.271, "c": 3.6}, "sites": [["La", "2e", 0, 0.5, 0.5], ["Co", "1a", 0, 0, 0], ["Ni", "1c", 0.5, 0.5, 0], ["C", "1b", 0, 0, 0.5]], "relaxed_in": "r²SCAN", "starting_structure": "a calculated one from the Alexandria database"}, "values": {"log_moment_slope_with_log_volume": 3.0, "hydrostatic_bulk_modulus_GPa": 88.4}, "ground_state": {"method": "r²SCAN", "program": "dft", "energy_above_hull_meV_per_atom": 98, "magnetic_order": "antiferromagnetic"}, "notes_on_the_results": {"notes": ["With 2% less and more volume (steps of 0.02 in ln V), and the shape and atoms relaxed, in the same magnetic order, the pressure changes by +1.84 and −1.70 GPa, which is a bulk modulus of 88.4 GPa. Each 1% of volume changes a by 0.36% and c by 0.28%.", "The integral of the spin density's size, which is 0.34 μB per atom, changes by −6.12% when squeezed and by +5.87% when stretched, so d ln m/d ln V is 3.00."]}, "run_times": {"this_property": ["r²SCAN relaxation in a fixed cell, 5 runs (10 atoms, 490 k-points, spin-polarised, 1 step): 10 to 24 s each on 16 vCPUs (Intel Xeon), summing to 99 s."]}}